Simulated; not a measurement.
{"formula": "AlSe", "space_group": "R3m", "property": "one free layer's structure and bands, and the energy to peel it off the crystal", "method": {"name": "r²SCAN+rVV10, with HSE06 for the gap that is marked so", "program": "dft", "known_error": "In our tests its exfoliation energies lay within the wide scatter of measurements for three crystals and 35% under the one measurement for a fourth, the gaps of 11 monolayers were on average a fifth narrower than tunnelling spectra give on a substrate (which itself narrows them), and the ionisation energies of three dichalcogenides were within 0.15 eV of the usual values on a substrate, so that with the narrow gaps their affinities came out 0.4 to 0.6 eV too large, while wide-gap BN's ionisation energy was 1.5 eV too small. Those tests were all without HSE06."}, "notes": ["The layer's values leave out spin–orbit coupling.", "The shortest contact between the crystal's layers is Se–Se.", "The layer was relaxed with about 14 Å of vacuum between its images, keeping its symmetry, and wasn't tested for distortions or unstable vibrations. Its cell is converged to about 0.3% by its stress, with any steps made between relaxations in fixed cells.", "The space group and the ground state are the bulk crystal's, as are the sizes of the errors in the later notes, though their warnings about the method hold for the layer too.", "The remaining notes are on the crystal's structure and ground state.", "The gap in r²SCAN+rVV10 is typically 20 to 30% too narrow, by our tests."], "caution": "Some of these results are doubtful; see the notes after them.", "structure": {"free_layer": {"layer_group_in_its_standard_setting": "p-6m2", "cell": {"a": 3.747, "b": 3.747, "gamma": 120.0}, "columns": ["element", "x", "y", "height_Å"], "atoms": [["Al", 0.6667, 0.3333, -1.289], ["Al", 0.6667, 0.3333, 1.289], ["Se", 0.0, 0.0, -2.434], ["Se", 0.0, 0.0, 2.434]], "relaxed_in": "r²SCAN+rVV10"}, "bulk_crystal": {"cell": {"a": 3.747, "c": 24.663}, "sites": [["Al", "3a", 0, 0, 0], ["Al", "3a", 0, 0, 0.1045], ["Se", "3a", 0, 0, 0.2869], ["Se", "3a", 0, 0, 0.4843]], "relaxed_in": "r²SCAN+rVV10", "starting_structure": "a calculated one, made by putting other elements into a structure from the Materials Project or the Crystallography Open Database and relaxing it with the learned potential PET-OMat"}}, "values": {"exfoliation_energy_meV_per_Å2": 14.3, "exfoliation_energy_meV_per_atom": 44, "layer_band_gap_eV": 2.29, "layer_gap_is_direct": false, "layer_least_direct_gap_eV": 2.99, "layer_valence_top_at": "a point 0.3 of the way from Γ to K", "layer_conduction_bottom_at": "M", "layer_band_gap_hse06_eV": 2.68, "layer_ionisation_energy_eV": 6.07, "layer_electron_affinity_eV": 3.78, "layer_magnetic_order": "none", "layer_thickness_between_outermost_nuclei_Å": 4.87, "layer_strain_when_freed_percent": 0.0, "layer_spacing_in_the_crystal_Å": 8.22, "shortest_contact_between_layers_Å": 3.99}, "ground_state": {"method": "r²SCAN+rVV10", "program": "dft", "energy_above_hull_meV_per_atom": 11, "magnetic_order": "none"}, "notes_on_the_results": {"notes": ["Where the edges lie is less sure than the gap, since other valleys may come close.", "In HSE06, by the DFT code, at the same positions and without spin–orbit coupling, the layer's gap is 2.68 eV, indirect by 0.73 eV. The crystal's gap in HSE06 is 1.86 eV.", "The remaining notes are on the crystal's structure and ground state.", "Only estimates put some other structures of this formula higher, so one may still be lower. They rest on stored DFT results in the DFT code's r²SCAN, shifted by a fit to the scale of the DFT code's r²SCAN+rVV10. Only the shift depends on structures that a learned potential relaxed."]}, "run_times": {"this_property": ["r²SCAN+rVV10 single point, 4 runs (4 atoms): from 5 s (36 k-points, cell with vacuum) to 8 s (144 k-points) on 4 vCPUs (Intel Xeon), summing to 26 s.", "r²SCAN+rVV10 relaxation in a fixed cell, 2 runs (4 atoms, 36 k-points, cell with vacuum): 5 s (2 steps) and 9 s (5 steps) on 4 vCPUs (Intel Xeon).", "r²SCAN+rVV10 single point with band energies, 3 runs (4 atoms, 36 k-points, cell with vacuum): from 4 s (bands at 10 k-points) to 9 s (bands at 57 k-points) on 4 vCPUs (Intel Xeon), summing to 20 s.", "HSE06 single point with band energies, 3 runs (4 atoms): from 8 s (72 k-points, bands at 1 k-point, cell with vacuum) to 14 s (196 k-points, bands at 4 k-points) on 16 vCPUs (Intel Xeon), summing to 36 s.", "Together these used 14 vCPU-minutes."]}}